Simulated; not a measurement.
{"formula": "SrAg4Zn2", "space_group": "I4/mmm", "property": "orbital make-up of the electronic states", "method": {"name": "r²SCAN, with Löwdin's projections of the states", "program": "our DFT code", "known_error": "In our tests on 61 crystals, our DFT code and VASP agreed within 0.05 eV on a centre and 1 point on a share nine times in ten, but another choice of orbitals often changes a share by 10 to 60% of itself, and typically moves a centre by 0.1 eV, or by 0.3 for an early metal's d and 0.7 for a metal's p."}, "notes": ["Our DFT code projects the states on free atoms' orbitals, made orthogonal by Löwdin's method, and our own script averages over energy, so counts and shares are approximate.", "A shell's centre is the mean energy of the middle 80% of its filled states, over all its element's atoms, and its marks are the means around their 10% and 90% points. Its count includes its share of the bonds, so a formally empty shell has one too.", "In our tests against measurement (in arXiv:1505.05245 and arXiv:2007.11150), r²SCAN put the d states of Zn and Cd 1.6 to 3.2 eV too high.", "Energies are from the Fermi level, and states are counted down to −12 eV, or −17 for Zn 3d. A shell may have gaps between its marks, so its centre is a mean and needn't be a level. Weight in a distant band can pull a mark far out, and the centre too.", "Densities of states are of both spins, and are converged to about 5%, except beside narrow peaks and in dips. Those at the Fermi level are averaged over about 0.1 eV, so beside a steep edge they take in its tail.", "The empty d shell of Sr is projected on for the shares, and not for the counts.", "The d shell of Sr is wide enough to take in part of the neighbours' states, so its weight at the Fermi level can be too high."], "caution": "Some of these results are doubtful; see the notes after them.", "values": {"filled_shells": {"Ag 4d": {"electrons_per_atom": 9.9, "centre_eV": -5.13, "lower_mark_eV": -6.0, "upper_mark_eV": -4.1}, "Zn 3d": {"electrons_per_atom": 10.0, "centre_eV": -7.51, "lower_mark_eV": -7.8, "upper_mark_eV": -7.0}}, "states_at_the_fermi_level_per_eV_per_atom": 0.34, "mean_states_per_eV_per_atom_in_ranges_from_the_fermi_level": {"−1.5 to 0 eV": 0.29, "−0.3 to 0 eV": 0.32, "0 to 0.3 eV": 0.34, "0 to 1.5 eV": 0.35}, "shares_at_the_fermi_level_percent": {"Sr 4d": 30, "Ag 4d": 6, "Zn 3d": 1, "the rest": 64}, "states_at_the_fermi_level_per_eV_per_atom_of_its_element": {"Sr 4d": 0.69, "Ag 4d": 0.035, "Zn 3d": 0.006}}, "structure": {"cell": {"a": 7.099, "c": 5.345}, "sites": [["Sr", "2a", 0, 0, 0], ["Ag", "8h", 0.3048, 0.3048, 0], ["Zn", "4d", 0, 0.5, 0.25]], "relaxed_in": "r²SCAN", "starting_structure": "a calculated one from the Alexandria database"}, "ground_state": {"method": "r²SCAN", "program": "our DFT code", "energy_above_hull_meV_per_atom": 48, "magnetic_order": "none"}, "notes_on_the_results": {"notes": ["Within 1.5 eV of the Fermi level the density of states, per eV and atom and averaged over about 0.1 eV, is highest (0.42) at +0.60 eV. Within 1.5 eV of the Fermi level it is lowest (0.24) at −1.20 eV.", "The rest of the states lies in shells that aren't named, such as most elements' outer s, or in no orbital, as between the atoms. At the Fermi level it is so large that the named shells are a poor description. Most metals' empty p shells aren't projected on, so their neighbours' counts and shares take in part of that weight.", "The remaining notes are on the crystal's structure and ground state.", "The crystal's relaxation began in space group Immm with 7 atoms in the primitive cell, and ended within 0.03 Å of the higher symmetry of space group I4/mmm."]}, "run_times": {"this_property": ["Our DFT code, r²SCAN single point with density of states, 2 runs (7 atoms, 8×8×8 k-mesh, 15×15×15 k-mesh for the density of states): 14 to 15 s each on 16 vCPUs (AMD EPYC).", "Of these, the runs added for the analysis of the shells (methods run: r²SCAN) used 3.7 vCPU-minutes.", "Of these, the runs added for the analysis of the Fermi level (methods run: r²SCAN) used 4.0 vCPU-minutes.", "A calculation may also rest on runs that weren't added for it."]}}